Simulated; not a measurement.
{"formula": "Cs4Pm3TbSe8", "space_group": "R-3m", "property": "relaxed structure and formation energy", "method": {"name": "r²SCAN+rVV10", "program": "our DFT code"}, "notes": ["A learned potential took the relaxation's first steps, and DFT finished it. No distortion of lower symmetry was looked for, except any that an order of spins or orbitals brings, so the crystal may be unstable against one.", "The hull is built from a list of measured and predicted phases of these elements, in the same method. Most of those were relaxed by a learned potential and then loosely by DFT, which in a few left the potential's cell as it was.", "The density takes Pm's mass number as 145.", "A label such as Cs1 counts that element's sites, in the structure's order.", "The formation energy is relative to bcc Cs, double hcp Pm, hcp Tb (taken without spin, though weak 5d moments would lower that metal by about 20 meV per atom in r²SCAN with 4f frozen) and trigonal Se.", "Our list of phases has no other structure of this formula, so none was compared.", "Pm and Tb are calculated as trivalent, with their 4f electrons held in the core, so those moments and levels are left out. Their PAW files are pslibrary's, regenerated with an added f projector that was set by agreement with VASP.", "Holding 4f in the core leaves false steps in formation energy from one lanthanide to the next. The energy above the hull mostly cancels these steps. A frozen 4f shell overstates the lanthanides' contraction. In our r²SCAN tests against measured cells, insulators' volumes were typically 2% too large with Pr or Nd and 1 to 2% too small with Dy to Tm, against 0.5% too large with Y, La or Lu.", "Promethium has no stable isotope, so this crystal is radioactive.", "The gap in r²SCAN+rVV10 is usually too narrow, but the 4f levels that are left out, above all Pr's and Tb's, can really lie inside a wide gap, and make the real one narrower still."], "caution": "Some of these results are doubtful; see the notes after them.", "values": {"formation_energy_eV_per_atom": -2.037, "energy_above_hull_meV_per_atom": 2, "band_gap_eV": 2.06, "density_g_per_cm3": 5.48, "volume_Å3_per_atom": 33.27, "magnetic_order_without_4f_moments": "none", "dimensions_of_bonding": 3, "is_polar": false, "nearest_neighbours_Å": {"Tb–Se": 2.91, "Pm–Se": 2.95, "Cs–Se": 3.57}, "neighbours": {"Cs1": "6 Se at 3.61 Å", "Cs2": "6 Se at 3.57 Å", "Pm": "6 Se (2 at 2.95 and 4 at 2.96 Å) [PmSe₆ octahedron, angles 85 to 95°]", "Tb": "6 Se at 2.91 Å [TbSe₆ octahedron, angles 87 to 93°]", "Se1": "3 Pm at 2.95 Å and 3 Cs at 3.57 Å", "Se2": "1 Tb at 2.91 Å, 2 Pm at 2.96 Å and 3 Cs (2 at 3.57 and 1 at 3.61 Å)"}, "lowest_mixture_of_other_formulas": [{"formula": "CsPmSe2", "space_group": "R-3m", "share_of_atoms": 0.75, "formation_energy_eV_per_atom": -2.035, "structure_is_from": "Alexandria"}, {"formula": "CsTbSe2", "space_group": "P6_3/mmc", "share_of_atoms": 0.25, "formation_energy_eV_per_atom": -2.048, "structure_is_by_analogy": true}], "energy_above_that_mixture_meV_per_atom": 2}, "structure": {"cell": {"a": 8.588, "c": 25.005}, "sites": [["Cs", "3a", 0, 0, 0], ["Cs", "9e", 0.5, 0, 0], ["Pm", "9d", 0.5, 0, 0.5], ["Tb", "3b", 0, 0, 0.5], ["Se", "6c", 0, 0, 0.2306], ["Se", "18h", 0.1641, 0.8359, 0.5632]], "relaxed_in": "r²SCAN+rVV10", "before_relaxation": {"source": "a calculated one from the Alexandria database", "space_group": "R-3m", "cell": {"a": 8.703, "c": 25.195}, "sites": [["Cs", "3a", 0, 0, 0], ["Cs", "9e", 0.5, 0, 0], ["Pm", "9d", 0.5, 0, 0.5], ["Tb", "3b", 0, 0, 0.5], ["Se", "6c", 0, 0, 0.23], ["Se", "18h", 0.1643, 0.8357, 0.5627]]}}, "notes_on_the_results": {"notes": ["Through its 6 Se, Pm shares edges with 4 Pm and 2 Tb. Through its 6 Se, Tb shares edges with 6 Pm. That count leaves out Cs.", "No moments survive from a start with parallel spins.", "Whether the band gap is direct is left open, since the calculated cell is nearly 4 copies of a smaller one, whose bands it folds together."], "on_the_method": {"known_error": "On compounds with a large volume per atom in our tests, it missed measured formation enthalpies by 0.06 eV per atom and volumes by 1.7% on average. Its competing phases and elements may have used any of our builds. Put on one zero, their energies agreed within 0.13 meV per atom in nine of ten, but about one magnetic run in fifty ended in another state."}}, "run_times": {"relaxation_and_ground_state": ["The learned potential PET-OMat, first guess at the structure, which DFT may not use (16 atoms): 6 s on 4 vCPUs (Intel Xeon).", "Our DFT code, r²SCAN+rVV10 single point (16 atoms, 25 k-points, spin-polarised): 18 s on 4 vCPUs (AMD EPYC).", "Our DFT code, r²SCAN+rVV10 single point (16 atoms, 108 k-points): 11 s on 16 vCPUs (Intel Xeon).", "Our DFT code, r²SCAN+rVV10 relaxation (16 atoms, 25 k-points, 4 steps): 29 s on 16 vCPUs (Intel Xeon).", "Our DFT code, r²SCAN+rVV10 single point with band energies (16 atoms, 25 k-points, bands at 28 k-points): 13 s on 16 vCPUs (Intel Xeon).", "Our DFT code, r²SCAN+rVV10 single point with band energies (16 atoms, 25 k-points, bands at 3 k-points): 8 s on 4 vCPUs (AMD EPYC).", "Together these used 16 vCPU-minutes."]}}